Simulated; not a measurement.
{"formula": "CaCo3As2", "space_group": "C2/m", "property": "electric field gradients and quadrupole couplings", "method": {"name": "r²SCAN", "program": "dft", "known_error": "In our tests on 74 crystals, none a known magnet or with a U, 83 quadrupole couplings lay typically 10% from the measured ones, but small ones can be far off, and in four salts with nearly degenerate d orbitals Fe's Mössbauer splittings were mostly 1.6 to 3 times too large."}, "notes": ["The gradients are for atoms at rest. Vzz is the tensor's principal value of largest size. A coupling is the size of eQVzz/h, for the isotope's tabulated quadrupole moment Q (Stone, IAEA, INDC(NDS)-0833, 2021). A site's number counts its element's sites in the structure's order.", "The gradients are those of the magnetic state, whose order, uneven filling of the orbitals or slight distortion can give a site a gradient or an asymmetry that the structure's symmetry forbids. Where it makes a site's atoms differ, the largest is given. An NQR line leaves out the hyperfine field of that order, which would split it.", "The remaining notes are on the crystal's structure and ground state.", "r²SCAN puts the magnetic metals Cr, Fe and Co too low in energy beside many of their compounds, so one that has been made can seem unstable, most of all where that element is among its competing phases.", "r²SCAN can give a metal moments that are too large, or that the real one lacks, and can choose the wrong order."], "caution": "Some of these results are doubtful; see the notes after them.", "values": {"sites": {"Ca": {"Vzz_1e21_V_per_m2": -1.31, "asymmetry": 0.08, "isotope": "43Ca", "quadrupole_coupling_size_MHz": 1.29, "highest_NQR_line_MHz": 0.277}, "Co1": {"Vzz_1e21_V_per_m2": -1.64, "asymmetry": 0.73, "isotope": "59Co", "quadrupole_coupling_size_MHz": 16.6, "highest_NQR_line_MHz": 3.36}, "Co2": {"Vzz_1e21_V_per_m2": -4.18, "asymmetry": 0.48, "isotope": "59Co", "quadrupole_coupling_size_MHz": 42.5, "highest_NQR_line_MHz": 8.89}, "Co3": {"Vzz_1e21_V_per_m2": -1.5, "asymmetry": 0.36, "isotope": "59Co", "quadrupole_coupling_size_MHz": 15.3, "highest_NQR_line_MHz": 3.23}, "As1": {"Vzz_1e21_V_per_m2": -3.29, "asymmetry": 0.03, "Vzz_axis": "at 27° to its shortest bond (to Co)", "isotope": "75As", "quadrupole_coupling_size_MHz": 24.7, "highest_NQR_line_MHz": 12.4}, "As2": {"Vzz_1e21_V_per_m2": 16.5, "asymmetry": 0.08, "Vzz_axis": "at 57° to its shortest bond (to Co)", "isotope": "75As", "quadrupole_coupling_size_MHz": 124, "highest_NQR_line_MHz": 62.0}}}, "structure": {"cell": {"a": 14.746, "b": 3.86, "c": 7.273, "beta": 115.32}, "sites": [["Ca", "4i", 0.1464, 0, 0.0619], ["Co", "4i", 0.0429, 0, 0.392], ["Co", "4i", 0.3034, 0, 0.5367], ["Co", "4i", 0.4142, 0, 0.3577], ["As", "4i", 0.1904, 0, 0.6969], ["As", "4i", 0.4759, 0, 0.7988]], "relaxed_in": "r²SCAN", "starting_structure": "a calculated one from the Alexandria database"}, "ground_state": {"method": "r²SCAN", "program": "dft", "energy_above_hull_meV_per_atom": 82, "magnetic_order": "ferromagnetic", "kind_of_order_is_decided_in_this_method": false}, "notes_on_the_results": {"notes": ["By Löwdin's projections, As1's p orbital along the axis of Vzz holds 1.38 electrons, and the two across it 1.33 each on average; As2's p orbital along the axis of Vzz holds 1.13 electrons, and the two across it 1.39 each on average. These counts move charge from anions to cations, so they compare only between sites with like neighbours, and to about 0.03 electron. In our tests such counts followed large changes of a gradient, but not always those of about 10%.", "At Ca, Co1, Co2 and Co3, a coarser mesh of k-points may change the gradient by up to a quarter, or by 0.04 × 10²¹ V/m² where it is small.", "The remaining notes are on the crystal's structure and ground state.", "The magnetic order is undecided, since the lowest states are too close to rank with confidence."]}, "run_times": {"this_property": ["r²SCAN single point with electric field gradients, 2 runs (12 atoms, spin-polarised): 2.0 min (525 k-points) and 3.5 min (1,080 k-points) on 16 vCPUs (Intel Xeon).", "r²SCAN single point (12 atoms, 640 k-points, spin-polarised): 2.6 min on 16 vCPUs (Intel Xeon).", "Together these used 2.2 vCPU-hours."]}}